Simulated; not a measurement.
{"formula": "Al4SnSe7", "space_group": "Pc", "property": "spin–orbit splittings at the band edges", "method": {"name": "r²SCAN with spin–orbit coupling", "program": "dft", "known_error": "In our tests on 11 semiconductors with no atom heavier than tellurium, r²SCAN's split-off energies were typically 5% under the measured ones (in Carrier and Wei, arXiv:cond-mat/0403409), while its gaps are usually too narrow, and its spin splittings have had only one test against measurement (Sakano et al., arXiv:1205.3005)."}, "notes": ["The bands, and so the gap, were made self-consistent with spin–orbit coupling, with no atom moved.", "Coordinates of k are in the reciprocal axes of the conventional cell.", "The remaining notes are on the crystal's structure and ground state.", "The gap in r²SCAN+rVV10 is typically 20 to 30% too narrow, by our tests."], "structure": {"cell": {"a": 7.597, "b": 6.685, "c": 13.022, "beta": 106.45}, "sites": [["Al", "2a", 0, 0.0598, 0], ["Al", "2a", 0.2489, 0.4235, 0.5067], ["Al", "2a", 0.3708, 0.2467, 0.2404], ["Al", "2a", 0.5041, 0.0722, 0.0025], ["Sn", "2a", 0.8457, 0.3657, 0.1917], ["Se", "2a", 0.0914, 0.0582, 0.1922], ["Se", "2a", 0.2144, 0.2437, 0.9266], ["Se", "2a", 0.3669, 0.4165, 0.693], ["Se", "2a", 0.4807, 0.2654, 0.4364], ["Se", "2a", 0.6058, 0.053, 0.1946], ["Se", "2a", 0.7304, 0.2618, 0.9534], ["Se", "2a", 0.958, 0.2732, 0.4354]], "relaxed_in": "r²SCAN+rVV10", "starting_structure": "a guess, made by putting other elements into another crystal's structure, and relaxing or resizing it with learned potentials"}, "values": {"r²SCAN_gap_without_the_coupling_eV": 2.85, "r²SCAN_gap_with_the_coupling_eV": 2.77, "valence_top_at": "near k = (0.42, 0, −0.17)", "conduction_bottom_at": "near k = (0, 0.25, 0)", "valence_spin_splitting_meV": 15, "valence_spin_splitting_coefficient_α_eV_Å": 0.08, "conduction_spin_splitting_meV": 78}, "ground_state": {"method": "r²SCAN+rVV10", "program": "dft", "energy_above_hull_meV_per_atom": 0, "magnetic_order": "none"}, "notes_on_the_results": {"notes": ["Without the coupling, neither edge is a threefold level that lies clear of the other bands, so no split-off energy is given.", "Spins at the valence edge: the band's two branches lie 15 meV apart. The edge lies 0.125 Å⁻¹ from the zone-boundary point k = (0.5, 0, 0), where time reversal makes them meet, and 7.9 meV higher than the band there. Near that point they part by 2αk, with a linear coefficient α of 0.08 eV Å along [0 1 0], 0.06 roughly along [3 0 2], and next to nothing at right angles to both. The spins mix Rashba's pattern with Dresselhaus's. Their component along any one axis makes up at most 66% of their squared length, with each direction of k weighted by its splitting squared. Rashba's pattern makes up 53% of the spins' squared length, with the same weights.", "Spins at the conduction edge: the band's two branches lie 78 meV apart, with their spins along [1 0 0]. The edge is a valley away from the k-points at which time reversal makes them meet, so it has no linear coefficient. Of such points the band comes nearest to the edge at Γ, 84 meV higher, near which its branches part by 2αk, with α of 0.31 eV Å along [0 1 0], 0.10 roughly along [1 0 0], and next to nothing at right angles to both."]}, "run_times": {"this_property": ["r²SCAN single point (24 atoms, 18 k-points): 26 s on 4 vCPUs (AMD EPYC).", "r²SCAN single point (24 atoms, 72 k-points): 26 s on 16 vCPUs (AMD EPYC).", "r²SCAN single point with band energies, 4 runs (24 atoms, 18 k-points): from 15 s (bands at 8 k-points) to 51 s (bands at 69 k-points) on 16 vCPUs (AMD EPYC), summing to 2.0 min.", "r²SCAN+SOC single point with band energies (24 atoms, 18 k-points, with a search for the band edges over many further k-points): 3.3 min on 16 vCPUs (AMD EPYC).", "Together these used 93 vCPU-minutes."]}}